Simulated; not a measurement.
{"formula": "MgSe", "space_group": "P6_3mc", "property": "point defect", "of": {"defect": "As on Se's site"}, "method": {"name": "HSE06 supercell at one k-point, with the atoms held where r²SCAN+rVV10 left them after a search in PBEsol, and corrected for its size", "program": "VASP 6.6.1, with our DFT code for the band gap and the permittivities, and pydefect 0.10.1 for the correction", "known_error": "Only two deep acceptors' levels were checked, which were 0.06 and 0.13 eV deeper than measured."}, "notes": ["Charges from +3 to −1 were calculated, in a supercell of 48 atoms whose images lie 10.8 Å apart. There, at one mean-value k-point, away from Γ, VASP relaxed 16 defect structures with PBEsol, and then, with r²SCAN+rVV10, the best at each charge that the defect held. A relaxation stops, often at its first step in the second functional, once it is predicted to gain under 4 meV more in the first or 8 meV in the second, and that gain is counted. One that runs out of steps may have up to 50 meV left. The size correction (after Kumagai and Oba) uses a static permittivity of 6.5 to 7.0 by axis.", "The remaining notes are on the crystal's structure and ground state.", "A real form can lie above another if it is made at high pressure or temperature. DFT can also misrank two forms, as r²SCAN puts rutile above anatase, and hcp Co above bcc.", "The gap in r²SCAN+rVV10 is typically 20 to 30% too narrow, by our tests."], "caution": "Some of these results are doubtful; see the notes after them.", "values": {"host_band_gap_eV": 3.69, "stable_charges": [3, 1, 0, -1], "further_charges_may_be_stable": true, "transition_levels": [{"charges": "+3/+1", "above_valence_band_eV": 0.51, "below_conduction_band_eV": 3.18}, {"charges": "+1/0", "above_valence_band_eV": 0.94, "below_conduction_band_eV": 2.75}, {"charges": "0/-1", "above_valence_band_eV": 1.56, "below_conduction_band_eV": 2.13}]}, "structure": {"cell": {"a": 4.208, "c": 6.791}, "sites": [["Mg", "2b", "1/3", "2/3", 0], ["Se", "2b", "1/3", "2/3", 0.3787]], "relaxed_in": "r²SCAN+rVV10", "starting_structure": "a calculated one from the Materials Project"}, "ground_state": {"method": "r²SCAN+rVV10", "program": "our DFT code", "energy_above_hull_meV_per_atom": 19, "magnetic_order": "none"}, "notes_on_the_results": {"notes": ["VASP then ran HSE06 on five of the defect's structures and on the perfect cell, with the atoms held. Those are the states that were stable in r²SCAN or might become so, and the hybrid hasn't tested any other charge. The valence-band top is the perfect cell's highest level, moved by r²SCAN's step from its k-point to the true top, and the gap of 3.7 eV is HSE06's by our DFT code.", "As the Fermi level rises through the gap, the defect's charge goes from +3 to +1, then 0, then −1. (+3/+1) lies 0.51 eV above the valence-band top and 3.18 eV below the conduction-band bottom. It takes more than one electron at once, but there the charge +2 lies 0.05 eV higher, so near that a negative U isn't shown. (+1/0) lies 0.94 eV above the valence-band top and 2.75 eV below the conduction-band bottom. (0/−1) lies 1.56 eV above the valence-band top and 2.13 eV below the conduction-band bottom.", "Counting from the valence-band top, the study from r²SCAN+rVV10's energies, in the same gap, has (+3/+2) at 0.39 eV; (+2/+1) at 0.48 eV; (+1/0) at 0.72 eV; (0/−1) at 1.56 eV.", "At a charge of −1, it has 4 Mg at 2.50 Å, where Se had 4 Mg at 2.57 Å. At a charge of 0, with one unpaired electron and 69% of the atoms' spin on one As, it has 4 Mg at 2.56 to 2.69 Å, where Se had 4 Mg at 2.57 Å. At a charge of +1, it has 3 Mg at 2.51 to 2.65 Å and 1 Se at 2.54 Å, where Se had 4 Mg at 2.57 Å, and lies 1.1 Å off the site, and 2 Mg atoms have moved 1.2 Å off their sites. At a charge of +3, it has 2 Se at 2.52 to 2.55 Å and 2 Mg at 2.71 to 3.03 Å, where Se had 4 Mg at 2.57 Å, and lies 2.4 Å off the site, and one Mg atom has moved 1.4 Å away from the defect's site.", "At a charge of +3 and +1 at least one starting structure didn't settle, or rearranged the whole cell, and is left out.", "At a charge of +3 it has moved so far that it is really an interstitial beside a vacancy. Only the nearest neighbours are listed, so longer bonds may be left out.", "HSE06 often makes so wide a gap too narrow, by a few tenths of an eV or, in the widest, by over 2 eV, so levels may lie further from one edge or both than is given, and one just inside the true gap may be missed.", "The remaining notes are on the crystal's structure and ground state.", "The crystal lies 19 meV per atom above another structure of this formula, a measured one (COD 9008673) in space group Fm-3m."]}, "run_times": {"this_property": ["Our DFT code, r²SCAN single point, 2 runs (4 atoms): 3 s (144 k-points) and 4 s (486 k-points) on 4 vCPUs (AMD EPYC).", "Our DFT code, r²SCAN single point with band energies, 3 runs (4 atoms): from 2 s (144 k-points, bands at 3 k-points) to 5 s (144 k-points, bands at 64 k-points) on 4 vCPUs (AMD EPYC), summing to 10 s.", "Our DFT code, HSE06 single point with band energies (4 atoms, 75 k-points, bands at 1 k-point): 11 s on 16 vCPUs (Intel Xeon).", "Our DFT code, r²SCAN DFPT Γ-point phonons, permittivity and Born charges with their ground state (4 atoms, 144 k-points, 144-point k-mesh for the field's response in a reduced basis): 48 s on 4 vCPUs (AMD EPYC).", "pydefect, finite-size charge corrections, 21 runs: 2 to 3 s each on 4 vCPUs, summing to 48 s.", "Its runs, timed or not, include those on the perfect crystal, and the semilocal search for the defect's structures."]}}